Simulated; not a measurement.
{"formula": "WSe2", "space_group": "R3m", "property": "point defect", "of": {"defect": "Mo on W's site"}, "method": {"name": "r²SCAN+rVV10 supercell at one k-point, searched from several starting structures in PBEsol, corrected for its size, and set against HSE06's band edges", "program": "VASP 6.6.1, with our DFT code for the band edges and the permittivity, and pydefect 0.10.1 for the correction", "known_error": "Twenty-nine levels of Ti to Cu, nearly all in tetrahedral semiconductors, were 0.2 eV from measured ones on average, but both in gaps of over 3.5 eV were 0.8 too high; formation energies were 0.5 eV off for Schottky and Frenkel pairs, nearly all in halides, and a like calculation of neutral oxygen vacancies was 0.8 eV off; those tests had no 4d or 5d guest."}, "notes": ["Charges from +2 to 0 were calculated, in a supercell of 48 atoms whose images lie 10.1 Å apart. There, at one mean-value k-point, away from Γ, VASP relaxed nine defect structures with PBEsol, and then, with r²SCAN+rVV10, the best at each charge that the defect held. A relaxation stops, often at its first step in the second functional, once it is predicted to gain under 4 meV more in the first or 8 meV in the second, and that gain is counted. One that runs out of steps may have up to 50 meV left. The size correction (after Kumagai and Oba) uses a static permittivity of 6.3 to 14.6 by axis.", "Each charge's spin was chosen at a k-point that splits degenerate levels, and in PBEsol unless another came close there, so a higher one may be the true one. Only the nearest neighbours are listed, so longer bonds may be left out.", "The remaining notes are on the crystal's structure and ground state.", "The gap in r²SCAN+rVV10 is typically 20 to 30% too narrow, by our tests.", "With spin–orbit coupling a gap in r²SCAN+rVV10 is usually too narrow, so it needn't be nearer the real one than the gap without."], "caution": "Some of these results are doubtful; see the notes after them.", "values": {"host_band_gap_eV": 1.54, "stable_charges": [0], "further_charges_may_be_stable": true, "transition_levels": [], "formation_energy_with_fermi_level_at_valence_band_top_eV": {"0": 0.01}, "formation_energy_with_fermi_level_in_mid_gap_eV": 0.01, "growth_for_these_energies": {"favours_the_defect": "most", "chemical_potentials_from_elements_at_0_K_eV": {"Mo": -0.46, "W": 0.0}, "in_equilibrium_with": ["solid W₂MoSe₆ from our own calculations"]}}, "structure": {"cell": {"a": 3.302, "c": 19.741}, "sites": [["W", "3a", 0, 0, 0], ["Se", "3a", 0, 0, 0.2491], ["Se", "3a", 0, 0, 0.4177]], "relaxed_in": "r²SCAN+rVV10", "starting_structure": "a calculated one from the Alexandria database"}, "ground_state": {"method": "r²SCAN+rVV10", "program": "our DFT code", "energy_above_hull_meV_per_atom": 0, "magnetic_order": "none"}, "notes_on_the_results": {"notes": ["Aligned by the mean electrostatic potential, HSE06's valence-band top lies 0.18 eV below r²SCAN+rVV10's, and its conduction-band bottom 0.20 eV above r²SCAN+rVV10's, whose gap is 1.16 eV with the supercell's settings. These values leave out spin–orbit coupling, which narrows the ground state's gap by 0.15 eV. Unless it is said below, a deep level stays put while those edges move, so its depth changes by that edge's shift.", "The defect is neutral at every Fermi level, with no level in the gap.", "At a charge of 0, it has 6 Se at 2.53 Å, where W had 6 Se at 2.53 Å.", "Where Mo has a partly filled d or f shell, its levels are less sure, since r²SCAN misplaces such a shell. No run was made at a negative charge, since the search stops where PBEsol shows no level of the defect's own for more electrons, so such a state isn't ruled out."]}, "run_times": {"this_property": ["Our DFT code, r²SCAN single point, 2 runs (3 atoms): 5 s (196 k-points) and 8 s (722 k-points) on 4 vCPUs (AMD EPYC).", "Our DFT code, r²SCAN single point with band energies, 4 runs (3 atoms): from 5 s (196 k-points, bands at 26 k-points) to 8 s (196 k-points, bands at 112 k-points) on 4 vCPUs (AMD EPYC), summing to 24 s.", "Our DFT code, HSE06 single point with band energies (3 atoms, 256 k-points, bands at 4 k-points): 21 s on 16 vCPUs (AMD EPYC).", "Our DFT code, r²SCAN DFPT Γ-point phonons, permittivity and Born charges with their ground state (3 atoms, 256 k-points, further k-points of its own for the field's response): 15 s on 4 vCPUs (AMD EPYC).", "pydefect, finite-size charge corrections, 5 runs: 2 s each on 4 vCPUs (Intel Xeon), summing to 10 s.", "Its runs, timed or not, include those on the perfect crystal, and any on an element, but not those behind its hull of competing phases."]}}